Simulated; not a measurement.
{"formula": "KNaTeO3·3H2O", "space_group": "P31c", "property": "band gap", "method": {"name": "HSE06, without phonons or spin–orbit coupling, but for the values that name the coupling", "program": "dft"}, "notes": ["HSE06's band edges were sought on its k-mesh, at points where the ground state's bands lie at or near their edges, and where its own levels pointed to a narrower gap. So a place that symmetry doesn't fix is usually taken from those bands, and is only rough.", "The change that spin–orbit coupling makes to the gap is from HSE06 made self-consistent with it.", "Coordinates of k are in the reciprocal axes of the conventional cell."], "values": {"band_gap_eV": 5.46, "gap_type": "indirect, but nearly direct", "valence_top_at": "near k = (0.64, −0.32, 0.08)", "conduction_bottom_at": "M", "least_direct_gap_eV": 5.48, "least_direct_gap_at": "M", "band_gap_with_spin_orbit_eV": 5.43, "least_direct_gap_with_spin_orbit_eV": 5.45}, "structure": {"cell": {"a": 6.518, "c": 8.863}, "sites": [["K", "2b", "1/3", "2/3", 0], ["Na", "2b", "1/3", "2/3", 0.4283], ["H", "6c", 0.0232, 0.4319, 0.707], ["H", "6c", 0.0565, 0.6829, 0.6971], ["Te", "2a", 0, 0, 0.4694], ["O", "6c", 0.0049, 0.5491, 0.2648], ["O", "6c", 0.0937, 0.2888, 0.5657]], "relaxed_in": "r²SCAN", "starting_structure": "a measured one from the Crystallography Open Database"}, "ground_state": {"method": "r²SCAN", "program": "dft", "energy_above_hull_meV_per_atom": 0, "band_gap_eV": 4.57, "band_gap_with_spin_orbit_eV": 4.54, "magnetic_order": "none"}, "notes_on_the_results": {"on_the_method": {"known_error": "In our tests on crystals other than halides to which it gave 4 to 6 eV, HSE06 missed 14 measured band gaps by 0.4 eV on average, nearly always too narrow, and 28 edges of absorption by as much, either way."}}, "run_times": {"this_property": ["HSE06 single point with band energies, 2 runs (30 atoms): 33 s (18 k-points, bands at 2 k-points) and 38 s (3×3×3 k-mesh, bands at 4 k-points) on 16 vCPUs (AMD EPYC).", "HSE06+SOC single point with band energies (30 atoms, 18 k-points, bands at 2 k-points): 2.4 min on 32 vCPUs (AMD EPYC).", "Together these used 96 vCPU-minutes."]}}